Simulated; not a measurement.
{"formula": "HgBeS2", "space_group": "Pna2_1", "property": "piezoelectric response", "method": {"name": "r²SCAN, from the Berry phases and stresses of strained cells, the Born charges and the vibrations at Γ, at 0 K", "program": "dft", "known_error": "In our tests of r²SCAN on three crystals like wurtzite, d₃₃ was 2 to 20% from the measured one, and a soft crystal's coefficients, or those whose electrons' and atoms' parts largely cancel, can be much further off."}, "notes": ["The coefficients are the independent ones of one domain, in Voigt's notation, with x along a and y in the plane of a and b. e is for a held strain, and d for a free crystal. Both change sign in the inverted crystal.", "The values leave out spin–orbit coupling.", "The remaining notes are on the crystal's structure and ground state.", "The gap in r²SCAN is typically 20 to 30% too narrow, by our tests."], "caution": "Some of these results are doubtful; see the notes after them.", "values": {"largest_longitudinal_e_C_per_m2": 0.3, "largest_longitudinal_d_pC_per_N": 3.6, "largest_shear_d_pC_per_N": 8.1, "size_of_hydrostatic_d_pC_per_N": 1.0, "largest_longitudinal_g_mV_m_per_N": 31.1, "largest_thickness_coupling_k2_percent": 0.5, "largest_shear_thickness_coupling_k2_percent": 1.7, "largest_clamped_film_e31f_C_per_m2": 0.39, "largest_harvesting_figure_GPa": 1.3, "e_C_per_m2": {"e15": 0.22, "e24": 0.25, "e31": 0.2, "e32": 0.26, "e33": -0.3}, "d_pC_per_N": {"d15": 7.9, "d24": 8.1, "d31": 1.6, "d32": 2.6, "d33": -3.3}, "elastic_constants_GPa": {"C11": 115, "C12": 56.0, "C13": 41.9, "C22": 127, "C23": 49.4, "C33": 152, "C44": 30.5, "C55": 28.0, "C66": 34.3}}, "structure": {"cell": {"a": 6.446, "b": 7.65, "c": 6.249}, "sites": [["Hg", "4a", 0.0867, 0.1249, 0], ["Be", "4a", 0.0701, 0.6254, 0.0065], ["S", "4a", 0.0507, 0.5936, 0.6683], ["S", "4a", 0.1122, 0.1553, 0.5956]], "relaxed_in": "r²SCAN", "starting_structure": "a calculated one from the Alexandria database"}, "ground_state": {"method": "r²SCAN", "program": "dft", "energy_above_hull_meV_per_atom": 44, "magnetic_order": "none"}, "notes_on_the_results": {"notes": ["The longitudinal e is largest in size along c, at −0.30 C/m². Of that, +0.87 comes from the electrons with the atoms held, and −1.17 from the atoms' shifts, to which the vibration at 123 cm⁻¹ (63% S, 24% Hg and 13% Be, by kinetic energy) gives −0.65.", "A plate's most nearly longitudinal thickness vibration has a coupling k² of up to 0.5%, with the plate's normal along c. Along it, the static permittivity with the cell held is 13.5, and the stiffness against stretching is 152 GPa. A shear thickness vibration's k² is up to 1.7%, with the normal along b. Its motion is along (x, y, z) = (0.00, 0.00, 1.00), with an e of 0.25 C/m² in size and a stiffness at zero field of 30.5 GPa. The static permittivity along that normal is 12.7.", "In a film that its substrate holds in the plane, the transverse coefficient e₃₁,f, which is the charge on its faces for a stretch in the plane, is up to 0.39 C/m² in size, with the film's normal along (x, y, z) = (0.00, 0.90, 0.44). With that normal, e₃₁,f is −0.39 C/m² for a stretch along (x, y, z) = (0.00, −0.44, 0.90), against −0.01 for one across that. Of the −0.39, +0.79 comes from the electrons with the atoms held, and −1.18 from the atoms' shifts. The harvesting figure e₃₁,f²/ε is up to 1.3 GPa, with the normal along (x, y, z) = (0.00, 0.90, 0.44), where the film's relative permittivity is 12.9.", "In size, the largest longitudinal d is 3.6 pC/N, along (x, y, z) = (0.00, 0.86, 0.50). The largest voltage coefficient g of a plate with electrodes on its faces, which is d over the free crystal's permittivity, both along its normal, is 31.1 mV m/N, along (x, y, z) = (0.00, 0.87, 0.50). The largest shear coefficient of any cut is 8.1 pC/N in size, with the field along b, and the shear in a plane that contains the field. The hydrostatic coefficient, which is the polarisation that an equal pressure on all sides gives, is 1.0 pC/N in size. For a field along the polar axis, in whichever sense gives the larger result, the least of the three principal strain coefficients is −2.6 pC/N.", "The electrons' and the atoms' parts largely cancel, so e and the figures that follow from it are rough."]}, "run_times": {"this_property": ["r²SCAN DFPT Γ-point phonons, permittivity and Born charges with their ground state (16 atoms, 54 k-points, further k-points of its own for the field's response): 54 s on 16 vCPUs (AMD EPYC).", "r²SCAN single point with Berry-phase polarisation (16 atoms, 150 k-points): 36 s on 4 vCPUs (AMD EPYC).", "r²SCAN single point with Berry-phase polarisation, 6 runs (16 atoms, 150 k-points): 11 to 15 s each on 16 vCPUs (AMD EPYC), summing to 73 s.", "Together these used 36 vCPU-minutes."]}}